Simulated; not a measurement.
{"formula": "La2Pd3Al4Ge", "space_group": "P-4m2", "property": "electric field gradients and quadrupole couplings", "method": {"name": "r²SCAN", "program": "our DFT code", "known_error": "In our tests on 74 crystals, 83 quadrupole couplings of various elements lay typically 10% from the measured ones, and within 25% four times in five, though small ones can be far off."}, "notes": ["The gradients are for atoms at rest. Vzz is the tensor's principal value of largest size. A coupling is the size of eQVzz/h, for the isotope's tabulated quadrupole moment Q (Stone, IAEA, INDC(NDS)-0833, 2021). A site's number counts its element's sites in the structure's order."], "caution": "Some of these results are doubtful; see the notes after them.", "values": {"sites": {"La": {"Vzz_1e21_V_per_m2": 6.84, "asymmetry": 0.94, "isotope": "139La", "quadrupole_coupling_size_MHz": 34.1, "highest_NQR_line_MHz": 6.61}, "Pd1": {"Vzz_1e21_V_per_m2": -4.02, "asymmetry": 0.0, "isotope": "105Pd", "quadrupole_coupling_size_MHz": 64.2, "highest_NQR_line_MHz": 19.3}, "Pd2": {"Vzz_1e21_V_per_m2": -0.71, "asymmetry": 0.72, "isotope": "105Pd", "quadrupole_coupling_size_MHz": 11.4, "highest_NQR_line_MHz": 3.16}, "Al1": {"Vzz_1e21_V_per_m2": -0.27, "asymmetry": 0.0, "Vzz_axis": "along c", "isotope": "27Al", "quadrupole_coupling_size_MHz": 0.955, "highest_NQR_line_MHz": 0.286}, "Al2": {"Vzz_1e21_V_per_m2": 0.29, "asymmetry": 0.0, "Vzz_axis": "along c", "isotope": "27Al", "quadrupole_coupling_size_MHz": 1.04, "highest_NQR_line_MHz": 0.311}, "Al3": {"Vzz_1e21_V_per_m2": 1.57, "asymmetry": 0.05, "Vzz_axis": "at right angles to c", "isotope": "27Al", "quadrupole_coupling_size_MHz": 5.57, "highest_NQR_line_MHz": 1.67}, "Ge": {"Vzz_1e21_V_per_m2": -11.1, "asymmetry": 0.0, "isotope": "73Ge", "quadrupole_coupling_size_MHz": 52.6, "highest_NQR_line_MHz": 8.76}}}, "structure": {"cell": {"a": 4.39, "c": 10.306}, "sites": [["La", "2g", 0, 0.5, 0.248], ["Pd", "1a", 0, 0, 0], ["Pd", "2g", 0, 0.5, 0.6253], ["Al", "1c", 0.5, 0.5, 0.5], ["Al", "1d", 0, 0, 0.5], ["Al", "2g", 0, 0.5, 0.8649], ["Ge", "1b", 0.5, 0.5, 0]], "relaxed_in": "r²SCAN", "starting_structure": "a calculated one from the Alexandria database"}, "ground_state": {"method": "r²SCAN", "program": "our DFT code", "energy_above_hull_meV_per_atom": 82, "magnetic_order": "none"}, "notes_on_the_results": {"notes": ["By Löwdin's projections, Al1's p orbital along the axis of Vzz holds 0.78 electrons, and the two across it 0.73 each on average; Al2's p orbital along the axis of Vzz holds 0.73 electrons, and the two across it 0.74 each on average; Al3's p orbital along the axis of Vzz holds 0.64 electrons, and the two across it 0.77 each on average. These counts move charge from anions to cations, so they compare only between sites with like neighbours, and to about 0.03 electron. In our tests an imbalance of under 0.2 electron followed the gradient poorly.", "The gradient at Pd1 and Pd2 is what is left of large parts that cancel. In our repeats of gradients over 0.3 × 10²¹ V/m² that passed our other checks, our DFT code's and VASP's sizes differed by over a quarter at 3 of 36 sites of Pd and 12 of 55 of Pt.", "At La, Pd1, Pd2 and Ge, a coarser mesh of k-points may change the gradient by up to a quarter, or by 0.04 × 10²¹ V/m² where it is small.", "Where the asymmetry is near 1, Vzz's sign and axis say little."]}, "run_times": {"this_property": ["Our DFT code, r²SCAN single point with electric field gradients, 2 runs (10 atoms): 20 s (968 k-points) and 24 s (1,960 k-points) on 16 vCPUs (AMD EPYC).", "Our DFT code, r²SCAN single point (10 atoms, 432 k-points): 27 s on 4 vCPUs (AMD EPYC).", "Together these used 14 vCPU-minutes."]}}